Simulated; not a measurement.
{"formula": "FeF3", "space_group": "R-3c", "property": "infrared spectrum", "method": {"name": "r²SCAN+U (U = 2.5 eV on Fe), from the harmonic vibrations at Γ and the Born charges, with those charges from Berry phases, and with the electronic permittivity in HSE06", "program": "dft", "known_error": "In our tests of r²SCAN on 200 measured infrared and Raman lines of 41 crystals, half of the frequencies were within 1.6% and nine in ten within 7%, soft ones worst, but no intensity was compared with a measurement; none of those tests was on a magnet."}, "notes": ["In our tests HSE06's electronic permittivity was 5% below the measured one in MnO, and 7 to 25% below PBEsol+U's in four oxides.", "By symmetry, the optical modes are A1g + 3Eg, seen in Raman spectra alone; 2A2u + 4Eu, seen in infrared spectra alone; and 2A1u + 2A2g, seen in neither.", "The lines are at their harmonic, transverse frequencies. Stability away from Γ wasn't calculated. Intensities are areas, averaged over directions and for a mole of the formula as it's written. A relative one has the largest as 100, and is null where symmetry forbids the line. Brackets give the direction of the field that is absorbed. Only the main shares of the kinetic energy are given. A line with no motion named may still stretch bonds.", "The remaining notes are on the crystal's structure and ground state.", "In our tests on five chlorides and bromides, the gap in r²SCAN with a U was up to 1.5 eV too narrow. We have tested no fluoride, whose gap may be several eV too narrow.", "r²SCAN+U can choose the wrong magnetic order, or give one to a crystal that really has none."], "structure": {"cell": {"a": 5.142, "c": 13.426}, "sites": [["Fe", "6b", 0, 0, 0], ["F", "18e", 0.3973, 0, 0.25]], "relaxed_in": "r²SCAN+U (U = 2.5 eV on Fe)", "starting_structure": "a measured one from the Crystallography Open Database"}, "values": {"infrared_active_lines": 6, "strongest_line_cm-1": 505, "its_intensity_km_per_mol": 741, "total_intensity_km_per_mol": 1819, "highest_polar_longitudinal_frequency_cm-1": 673, "lines": [{"frequency_cm-1": 111, "symmetry": "Eg", "relative_intensity": null, "raman_active": true, "kinetic_energy": "F 100%"}, {"frequency_cm-1": 165, "symmetry": "Eu (⊥ c)", "relative_intensity": 3, "raman_active": false, "kinetic_energy": "F 97%"}, {"frequency_cm-1": 192, "symmetry": "A1u", "relative_intensity": null, "raman_active": false, "kinetic_energy": "F 86%"}, {"frequency_cm-1": 195, "symmetry": "A1g", "relative_intensity": null, "raman_active": true, "kinetic_energy": "F 100%"}, {"frequency_cm-1": 205, "symmetry": "A2u (∥ c)", "relative_intensity": 26, "raman_active": false, "kinetic_energy": "F 64%, Fe 36%"}, {"frequency_cm-1": 208, "symmetry": "Eu (⊥ c)", "relative_intensity": 37, "raman_active": false, "kinetic_energy": "Fe 52%, F 48%"}, {"frequency_cm-1": 275, "symmetry": "A2g", "relative_intensity": null, "raman_active": false, "kinetic_energy": "F 100%"}, {"frequency_cm-1": 298, "symmetry": "Eg", "relative_intensity": null, "raman_active": true, "kinetic_energy": "F 100%"}, {"frequency_cm-1": 372, "symmetry": "Eu (⊥ c)", "relative_intensity": 18, "raman_active": false, "kinetic_energy": "Fe 83%, F 17%"}, {"frequency_cm-1": 380, "symmetry": "A1u", "relative_intensity": null, "raman_active": false, "kinetic_energy": "Fe 86%"}, {"frequency_cm-1": 429, "symmetry": "Eg", "relative_intensity": null, "raman_active": true, "kinetic_energy": "F 100%", "motion": "stretches Fe–F"}, {"frequency_cm-1": 498, "symmetry": "A2u (∥ c)", "relative_intensity": 61, "raman_active": false, "kinetic_energy": "F 86%", "motion": "stretches Fe–F"}, {"frequency_cm-1": 505, "symmetry": "Eu (⊥ c)", "relative_intensity": 100, "raman_active": false, "kinetic_energy": "F 87%", "motion": "stretches Fe–F"}, {"frequency_cm-1": 633, "symmetry": "A2g", "relative_intensity": null, "raman_active": false, "kinetic_energy": "F 100%", "motion": "stretches Fe–F"}]}, "ground_state": {"method": "r²SCAN+U", "program": "dft", "energy_above_hull_meV_per_atom": 0, "magnetic_order": "antiferromagnetic"}, "notes_on_the_results": {"notes": ["The Born charges, as means over directions and each element's atoms, are 3.80 for Fe and −1.27 for F."]}, "run_times": {"this_property": ["r²SCAN+U finite-difference Γ-point phonons with their ground state (8 atoms, 108 k-points, spin-polarised): 53 s on 16 vCPUs (AMD EPYC).", "r²SCAN+U single point with Berry-phase polarisation, 5 runs (8 atoms, 5×5×5 k-mesh, spin-polarised): 21 to 69 s each on 4 vCPUs (AMD EPYC), summing to 4.9 min.", "HSE06 single point (8 atoms, 3×3×3 k-mesh, spin-polarised): 6 s on 16 vCPUs (AMD EPYC).", "HSE06 DFPT permittivity and Born charges with their ground state (8 atoms, 3×3×3 k-mesh, 4×4×4 k-mesh for the field's response in a reduced basis, 3×3×3 k-mesh for the exact exchange in that response, spin-polarised): 7.3 min on 16 vCPUs (AMD EPYC).", "Together these used 2.5 vCPU-hours."]}}